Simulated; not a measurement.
{"formula": "ThGeO4", "space_group": "I4_1/amd", "property": "electric field gradients and quadrupole couplings", "method": {"name": "r²SCAN", "program": "dft", "known_error": "In our tests on 74 crystals, 83 quadrupole couplings of various elements lay typically 10% from the measured ones, and within 25% four times in five, though small ones can be far off."}, "notes": ["The gradients are for atoms at rest. Vzz is the tensor's principal value of largest size. A coupling is the size of eQVzz/h, for the isotope's tabulated quadrupole moment Q (Stone, IAEA, INDC(NDS)-0833, 2021).", "Spin–orbit coupling is left out, which can move the gradients at and beside Th. In our tests it moved some heavy elements' by next to nothing, and Bi's in Bi₂Se₃ by over half.", "We haven't compared a gradient at Th with measurement, so the known error doesn't cover it.", "The remaining notes are on the crystal's structure and ground state.", "The gap in r²SCAN is typically 20 to 30% too narrow, by our tests."], "values": {"sites": {"Th": {"Vzz_1e21_V_per_m2": 0.28, "asymmetry": 0.0, "isotope": "229Th", "quadrupole_coupling_size_MHz": 21.4, "highest_NQR_line_MHz": 6.42}, "Ge": {"Vzz_1e21_V_per_m2": -5.65, "asymmetry": 0.0, "isotope": "73Ge", "quadrupole_coupling_size_MHz": 26.8, "highest_NQR_line_MHz": 4.46}, "O": {"Vzz_1e21_V_per_m2": 8.61, "asymmetry": 0.09, "Vzz_axis": "towards a neighbouring Ge", "isotope": "17O", "quadrupole_coupling_size_MHz": 5.33, "highest_NQR_line_MHz": 1.6}}}, "structure": {"origin_choice": 2, "cell": {"a": 7.258, "c": 6.556}, "sites": [["Th", "4a", 0, 0.75, 0.125], ["Ge", "4b", 0, 0.25, 0.375], ["O", "16h", 0, 0.0682, 0.1981]], "relaxed_in": "r²SCAN", "starting_structure": "a measured one from the Crystallography Open Database"}, "ground_state": {"method": "r²SCAN", "program": "dft", "energy_above_hull_meV_per_atom": 0, "magnetic_order": "none"}, "notes_on_the_results": {"notes": ["Among the atoms of O, Vzz lies along 4 different directions.", "By Löwdin's projections, O's p orbital along the axis of Vzz holds 1.53 electrons, and the two across it 1.74 each on average. These counts move charge from anions to cations, so they compare only between sites with like neighbours, and to about 0.03 electron. In our tests such counts followed large changes of a gradient, but not always those of about 10%."]}, "run_times": {"this_property": ["r²SCAN single point with electric field gradients (12 atoms, 6×6×6 k-mesh): 9 s on 4 vCPUs (AMD EPYC).", "r²SCAN single point (12 atoms, 6×6×6 k-mesh): 8 s on 4 vCPUs (AMD EPYC).", "Together these used 68 vCPU-seconds."]}}